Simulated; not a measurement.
{"step": "Cu(iPr-amd)* → Cu* + iPr-amd*", "covered_by": "CH3*, 7 in the cell, or 3.8 a nm²", "abbreviations": {"iPr-amd": "N,N'-diisopropylacetamidinate, C8H17N2"}, "face": "θ-CuAl₂(001)", "about": "Part of a network of reactions for the thermal atomic layer deposition of CuAl2 on itself. The slab was cut from the crystal at rev-vdW-DF2's lattice (a = 6.044, c = 4.870 Å), and is 7.1 Å thick, with its lowest 55% of atoms held and Al outermost. In rev-vdW-DF2 it had the lowest surface energy of 29 endings of 9 low-index faces that aren't polar, each in its smallest cell, at chemical potentials midway between those of the film's equilibria with its two neighbouring solids. In rev-vdW-DF2's tests of this slab with Cl, CO and an adatom, a finer k-mesh than the energies' moved an energy of adsorption by up to 0.07 eV (5.8%), a wider cell (where the site was the same) by 0.02 eV (1.8%), and more held layers by 0.10 eV (8.0%), where the percentages are of those energies' mean size. The film is taken to be this form of the crystal, though it may grow in another, or be amorphous.", "method": "Plane-wave PAW DFT in our DFT code. rev-vdW-DF2 made the structures and vibrations, from starts that learned potentials proposed, and r²SCAN+rVV10, optB88-vdW and RPBE are single points on those structures. optB88-vdW is close kin to rev-vdW-DF2, so their agreement shows little. RPBE has no dispersion, so it binds large fragments too weakly, to the slab and to each other. A star marks what is adsorbed. Energies are electronic, with no zero-point energy unless they say so. PET-MAD ran with D3 dispersion. The slab is Al80Cu30, with its lowest 60 atoms held, in a cell of 1.83 nm² by 25 Å, with a dipole correction. Its k-mesh is 2×2 shifted for structures and 3×3 for energies, which are extrapolated from a Gaussian smearing of 0.2 eV. Each energy had a search for lower electronic states. rev-vdW-DF2's also tested for a magnet, and the other methods have spin only where it found one. In a bond or a structure the slab's atoms are marked (s) and the layer's (l), and z is from the slab's highest atom under the layer alone. Atoms count as bonded within 1.22 times the sum of their covalent radii plus 0.1 Å, and hollows of different stacking aren't told apart. Wavenumbers are with the slab held still, so by the reduced mass the stretch of a bond to one of its atoms is too low, by up to about half where that atom is much the lighter. The layer is held still too, so the stretch of a heavy atom's bond to one of its light atoms can be several times too low. The layer's copies are spectators, and whatever the equation names is added to them. Every structure has that same count, which stay whole on the slab but are arranged anew, and its energy is taken against the layer alone, as its own search arranged it, which needn't be the lowest way. What is added can squeeze the spectators into the rest of a small cell, which can cost more than on a wide face at this coverage. Only a metal atom that is added, bare or in a complex, may bond to spectators, and not if one of its ligands is their like. Any other bond to one counts as another species, and so as another step. Whether such a layer would form, or last at a process's temperature, isn't tested here. Each reactant and product is at its lowest found, in a cell of its own with the whole layer. But Cu(iPr-amd)* was sought by landing the free molecule, so a lower form may lie behind a barrier. A path may pass through such a form, and the values still count from the given one.", "the_layer_alone_in_rev-vdW-DF2": {"copies_by_their_bonds": {"C to 1 Al": 7}, "it_rebuilds_the_face": "It moves atoms of the slab by up to about 0.9 Å."}, "search": "The learned potential PET-MAD began 32 scans, tried tops in 64 further arrangements of the spectators, and refined the lowest. DFT tried 3 of its lowest paths, and a lower one may exist. Moves between sites, of the spectators too, are taken to be faster than the step.", "known_errors": ["Against 15 barriers of small molecules on Ru, Rh, Ir and NiAl, derived from measurements (three are those of functionals that match molecular beams, one of them RPBE), the mean absolute error was 0.41 eV (46% of the mean size) in rev-vdW-DF2, 0.50 (55%) in r²SCAN+rVV10, 0.35 (39%) in optB88-vdW and 0.16 (18%) in RPBE. On average rev-vdW-DF2 put the 7 from the gas 0.56 eV (77%) too low, the 5 splittings on the surface 0.29 eV (31%) too low and the 3 recombinations 0.28 eV (22%) too high. In rev-vdW-DF2, 29 differences between them of over 0.2 eV (0.87 on average) were 58% off, and 86% had the right sign. So rev-vdW-DF2 missed our pass mark (0.2 eV and 25%, with differences under 50% off and 85% right in sign). RPBE met it. Trends between faces are barely tested. No measured case had a halogen, a precursor or a large ligand, or was on Mo or a silicide.", "In all 26 whole reactions that were checked against tabulated enthalpies (of metal halides, carbonyls and RuO₄), all four methods put the way from the gaseous precursor to the film too far uphill, by a mean 1.6 to 1.9 eV a molecule (47% to 57% of the mean size). Their spread doesn't show this error, and how it's shared among the steps is unknown.", "That check is of clean faces. Among spectators only two values were checked, water's binding among O on Ru and CO's barrier to burning among O on Rh (with 0.44 of a layer, against the measured 0.5), and the mean absolute error was 0.18 eV (20% of the mean size) in rev-vdW-DF2, 0.33 (37%) in r²SCAN+rVV10, 0.18 (21%) in optB88-vdW and 0.27 (30%) in RPBE. These are too few for a pass.", "A lower arrangement may exist. A fragment that is no step's reactant has seldom had such a start.", "Of 161 random states and tops on covered faces, a search twice as long from another seed found one lower by over 0.1 eV for 29 (18%), by 1.12 eV at most, and only a higher one for 25. It found one for 1 of the 2 that had none.", "In 14 random cases with no spin in the narrower cells, VASP's r²SCAN+rVV10 gave the saddles' heights over their two ends within 0.008 eV of this program's on average (1.0% of their mean size), and 0.04 eV at worst."], "outcome": "The top is a saddle that was converged on DFT's forces, with a negative curvature along its mode. DFT relaxations from its two sides gave the structures before and after it. Those could stop at 0.05 eV/Å, so either may be a shelf and no true minimum.", "top_above_the_reactants_eV": {"covered": {"r²SCAN+rVV10": 0.88, "optB88-vdW": 0.75, "RPBE": 1.08}, "clean": {"rev-vdW-DF2": 0.62, "r²SCAN+rVV10": 0.74, "optB88-vdW": 0.57, "RPBE": 0.77}}, "top_above_the_free_molecule_eV": {"covered": {"r²SCAN+rVV10": -4.15, "optB88-vdW": -3.98, "RPBE": -1.38, "signs": "agree"}, "clean": {"rev-vdW-DF2": -3.7, "r²SCAN+rVV10": -3.94, "optB88-vdW": -3.86, "RPBE": -2.1}}, "rise_of_the_top_from_the_clean_face_eV": {"r²SCAN+rVV10": -0.22, "optB88-vdW": -0.12, "RPBE": 0.72, "signs": "differ, but only by RPBE's"}, "entrance": "PET-MAD pressed the molecule through the layer onto the slab and lifted it off in several ways, and DFT relaxed only the highest point of the lowest one or two, with the height of its centre held and springs that keep its bonds from stretching far, which can raise it. A point whose layer then moved by over 0.8 Å is passed over, so the easiest way in may be lower. It lay 4.7 Å from the slab, and at -0.65 eV against the free molecule in rev-vdW-DF2. So no clear barrier over the gas was seen, but the potential may hide one further in. In rev-vdW-DF2 it takes 0.8 eV/Å to hold it there, so it's on a steep slope, and the top lies elsewhere.", "rates": {"about": "By transition-state theory, at kT/h over the highest in free energy of the top and the two sides, with no tunnelling, diffusion or count of equivalent paths. Where two fragments meet, a constant is per site, and is to be multiplied by both coverages. The adsorbate's atoms vibrate harmonically on a rigid slab, with imaginary modes and those under 50 cm⁻¹ raised to that, which understates the entropy of what is loosely bound. They leave out the layer's own vibrations and the entropy of its arrangements. The products apart have no energy here, so no rise to them is counted.", "°C": [200, 300, 400], "forward": {"rev-vdW-DF2_zero_point_change_to_the_top_eV": -0.02, "rev-vdW-DF2_prefactor_over_the_top_at_300_°C_per_s": "1.3e+12", "log10_rate_constant_per_s": {"rev-vdW-DF2": [4.0, 5.4, 6.4], "r²SCAN+rVV10": [2.9, 4.5, 5.7], "optB88-vdW": [4.3, 5.7, 6.6], "RPBE": [0.7, 2.7, 4.1], "range": [3.6, 3.0, 2.5], "range_without_RPBE": [1.4, 1.2, 0.9]}}, "from_the_gas": {"about": "Of an ideal gas that is trapped at every collision, and then either leaves or takes this step, on 15 sites a nm². It assumes a free way to where the path begins, which may be a ready hole in the layer, so the real chance may be orders of magnitude lower.", "collisions_per_site_and_s_at_10_Pa": [5600.0, 5100.0, 4700.0], "log10_chance_per_collision_if_the_way_in_is_free": {"rev-vdW-DF2": [0.0, 0.0, 0.0], "r²SCAN+rVV10": [0.0, 0.0, 0.0], "optB88-vdW": [0.0, 0.0, 0.0], "RPBE": [0.0, 0.0, 0.0], "range": [0.0, 0.0, 0.0], "range_without_RPBE": [0.0, 0.0, 0.0]}}}, "in_rev-vdW-DF2": {"apart": {"Cu(iPr-amd)*": "Cu to 4 Al and 1 Cu; N to 1 Al"}, "along_the_path": {"before": {"eV_against_the_top_on_the_structures_mesh": -0.82, "parting_Cu1–N7_Å": 1.9, "bonded": "Cu to 4 Al and 1 Cu; N to 1 Al"}, "top": {"eV_against_the_top_on_the_structures_mesh": 0.0, "parting_Cu1–N7_Å": 2.74, "bonded": "Cu to 4 Al and 1 Cu; N to 1 Al (×2)"}, "after": {"eV_against_the_top_on_the_structures_mesh": -0.77, "parting_Cu1–N7_Å": 4.84, "bonded": "Cu to 5 Al and 2 Cu; N to 1 Al (×2)"}}, "at_the_top": {"bonds_to_the_slab_Å": {"Cu1–Al(s)": [2.33, 2.35, 2.87, 2.96], "Cu1–Cu(s)": [2.51], "N7–Al(s)": [2.03], "N18–Al(s)": [1.97]}, "own_bonds_Å": {"C2–C6": 1.51, "C6–N7": 1.36, "N7–C8": 1.5, "C8–C10": 1.53, "C8–C14": 1.52, "C6–N18": 1.34, "N18–C19": 1.5, "C19–C21": 1.53, "C19–C25": 1.53}, "bader_charge_e": -1.68, "bader_charges_e": {"Cu1": -0.71, "C2": 0.02, "C6": 0.98, "N7": -1.3, "C8": 0.33, "C10": 0.0, "C14": -0.0, "N18": -1.36, "C19": 0.31, "C21": 0.01, "C25": 0.02}, "work_function_eV": {"the_layer_alone": 4.44, "with_it": 3.66}, "wavenumbers_cm-1": "42i 51 58 78 88 114 115 145 147 154 162 171 176 186 219 233 245 269 290 319 352 383 420 434 471 491 502 584 678 776 815 864 899 903 906 927 932 990 1005 1016 1092 1110 1115 1123 1153 1170 1287 1288 1319 1335 1345 1350 1353 1356 1362 1371 1414 1416 1421 1423 1432 1435 1436 1445 1449 1468 1490 2801 2872 2906 2934 2937 2959 2968 2976 2993 2994 3001 3011 3013 3019 3033 3036 3151", "to_the_nearest_spectators_Å": ["H15–H(l) 2.14", "H16–H(l) 2.23", "H28–H(l) 2.36"], "structure_Å": "Cu1 0.00 0.00 0.79; C2 2.36 -2.03 4.03; H3 1.56 -1.55 4.60; H4 3.30 -1.59 4.34; H5 2.38 -3.10 4.31; C6 2.14 -1.89 2.54; N7 0.94 -2.26 2.01; C8 -0.12 -2.59 3.01; H9 0.36 -3.08 3.87; C10 -0.83 -1.32 3.48; H11 -1.34 -0.84 2.62; H12 -1.60 -1.55 4.23; H13 -0.13 -0.59 3.91; C14 -1.15 -3.61 2.51; H15 -0.68 -4.48 2.05; H16 -1.83 -3.14 1.78; H17 -1.76 -3.95 3.36; N18 3.12 -1.41 1.76; C19 4.51 -1.22 2.27; H20 5.08 -1.03 1.34; C21 5.17 -2.47 2.86; H22 4.90 -3.36 2.26; H23 4.91 -2.67 3.91; H24 6.26 -2.36 2.80; C25 4.71 0.06 3.10; H26 4.25 0.03 4.09; H27 4.29 0.93 2.56; H28 5.79 0.23 3.23; Cu(s) 0.90 -0.73 -1.44; Al(s) 0.82 -2.75 0.04; Al(s) -1.48 2.11 -0.48; Al(s) 1.32 1.58 -0.30; Al(s) -1.59 -1.02 -0.62; Al(s) 3.03 -0.81 -0.11; H(l) 0.64 -6.14 2.39; H(l) -3.88 -2.43 2.30; H(l) 7.76 1.11 2.28"}}, "doubts": ["Some of these results are doubtful; see the notes after them."], "notes_on_the_results": {"doubts": ["Cu(iPr-amd)*, with the layer, moves an atom of the slab by about 0.96 Å, so it doesn't simply lie on the face as that was cut.", "The top, with the layer, moves an atom of the slab by about 1.0 Å, so it doesn't simply lie on the face as that was cut."]}, "run_times": ["a search for a fragment's layers with the learned potential PET-MAD (210 atoms): 7,570 s on 16 vCPUs (AMD EPYC).", "anneals by molecular dynamics, and relaxations with a learned potential, and not DFT (138 atoms): 51 s on one shared H100.", "relaxations with a learned potential, and not DFT (138 atoms): 1 s on one shared H100.", "rev-vdW-DF2 relaxation of a slab in our DFT code, 5 runs (138 atoms): 138 to 313 s each on 16 vCPUs (AMD EPYC).", "rev-vdW-DF2 single point on a slab in our DFT code, with a search for lower electronic states, 6 runs (138 to 166 atoms): 45 to 583 s each on 16 vCPUs (AMD EPYC, Intel Xeon).", "a search for a fragment's poses with the learned potential PET-MAD (138 atoms): 2,123 s on 16 vCPUs (Intel Xeon).", "a search for a step's saddles with the learned potential PET-MAD, 2 runs (138 to 166 atoms): 2,703 to 3,277 s each on 16 vCPUs (Intel Xeon).", "a search for a fragment's poses among spectators with the learned potential PET-MAD (166 atoms): 1,802 s on 16 vCPUs (AMD EPYC).", "rev-vdW-DF2 search for a saddle and its ends in our DFT code, with the learned potential PET-MAD choosing the steps (166 atoms): 2,593 s on 16 vCPUs (Intel Xeon).", "r²SCAN+rVV10 single point on a slab in our DFT code, with a search for lower electronic states, 3 runs (138 to 166 atoms): 249 to 512 s each on 16 vCPUs (AMD EPYC, Intel Xeon).", "optB88-vdW single point on a slab in our DFT code, with a search for lower electronic states, 3 runs (138 to 166 atoms): 82 to 167 s each on 16 vCPUs (AMD EPYC, Intel Xeon).", "RPBE single point on a slab in our DFT code, with a search for lower electronic states, 3 runs (138 to 166 atoms): 49 to 111 s each on 16 vCPUs (AMD EPYC, Intel Xeon).", "rev-vdW-DF2 force constants of an adsorbate by finite differences in our DFT code, 5 runs (166 atoms): 640 to 3,082 s each on 16 vCPUs (AMD EPYC, Intel Xeon)."]}